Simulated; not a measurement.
{"formula": "K3Na3Nb8O15(PO4)5", "space_group": "R32", "property": "refractive index and optical absorption", "method": {"name": "r²SCAN by independent particles, moved to HSE06's gap, without excitons, local fields, phonons or spin–orbit coupling", "program": "dft", "known_error": "Our tests don't cover a spectrum that fails its checks."}, "notes": ["Coordinates of k are in the reciprocal axes of the conventional cell.", "The remaining notes are on the crystal's structure and ground state.", "r²SCAN can choose the wrong magnetic order, or give one to a crystal that really has none."], "caution": "Some of these results are doubtful; see the notes after them.", "structure": {"cell": {"a": 9.008, "c": 30.384}, "sites": [["K", "9d", 0.5894, 0, 0], ["Na", "9e", 0.7851, 0, 0.5], ["Nb", "6c", 0, 0, 0.2345], ["Nb", "18f", 0.0058, 0.24, 0.0633], ["P", "6c", 0, 0, 0.4073], ["P", "9e", 0.4435, 0, 0.5], ["O", "6c", 0, 0, 0.4566], ["O", "9d", 0.2357, 0, 0], ["O", "18f", 0.0035, 0.1815, 0.2663], ["O", "18f", 0.0104, 0.8287, 0.9316], ["O", "18f", 0.0313, 0.2852, 0.1313], ["O", "18f", 0.0546, 0.856, 0.8117], ["O", "18f", 0.0495, 0.1773, 0.6122]], "relaxed_in": "r²SCAN", "starting_structure": "a measured one from the Crystallography Open Database"}, "values": {"refractive_index_at_589_nm": null, "onset_of_direct_absorption_at_1_per_μm_eV": null}, "ground_state": {"method": "r²SCAN", "program": "dft", "energy_above_hull_meV_per_atom": 0, "magnetic_order": "ferromagnetic", "kind_of_order_is_decided_in_this_method": false}, "notes_on_the_results": {"notes": ["The unshifted direct gap is under 0.15 eV. The dipoles grow as one over that gap, and a shift doesn't shrink them, so the absorption near the edge can be far too high. So none of the figures in these notes is given as a value.", "Optical spectrum by independent particles, in the DFT code with r²SCAN, without excitons, local fields, phonons or spin–orbit coupling. Every transition is moved up by 0.28 eV, which makes the least direct gap 0.39 eV, as in HSE06. The band gap in HSE06 is 0.36 eV, and without phonons nothing is absorbed between the two.", "The transition across r²SCAN's least direct gap, at a point near k = (0.22, 0.39, 1), is weak: its Kane energy 2|p|²/m is 0.02 eV, as a mean over polarisations (0.03 across c and 0.00 along c). No transition at that point up to 3.0 eV higher has a mean Kane energy of 1 eV. But absorption is strong just above that gap, from transitions at other k-points, so this one doesn't describe the edge, which is given no Kane energy.", "Averaged over polarisations, absorption reaches 1 per μm (10⁴ cm⁻¹) at 0.39 eV, which is 0.03 eV above the band gap of 0.36 eV, and 10 per μm at 0.42 eV. At 589 nm (2.10 eV) it is 0.12 per μm.", "Some polarisation reaches 1 per μm at 0.39 eV, but from 0.76 to 1.01 eV none does, and only at 1.03 eV do they all. So no spread is given. By axis, it is first reached at 0.39 eV across c and 1.03 eV along c. In between, the strongest absorption falls back to 0.00 per μm, at 0.91 eV.", "Up to 7 eV, the mean ε₂, smoothed by 0.1 eV, has peaks of 2.5 at 1.2 eV, 2.5 at 1.7 eV and 4.8 at 5.3 eV.", "With the ions held, the mean permittivity is 7.68 in the static limit, for a long-wave index of 2.77 and a birefringence of 0.728. At 589 nm the mean refractive index is 1.74 (1.84 across c and 1.53 along c), with a birefringence of 0.311. That photon's energy lies above the direct gap, so the index there is the real part of a complex one, and can change fast with the wavelength. The mean index rises by 0.6309 from 656 to 486 nm, for an Abbe number of 1.2, which doesn't count, since the crystal absorbs at or near those wavelengths.", "Sunlight (AM1.5G) offers 67.6 mA/cm² above the band gap of 0.36 eV, of which a film 500 nm thick on a mirror, with no reflection at its front, absorbs 43.5. With only the radiative loss of a perfect absorber with that gap, the film's efficiency would be 4.4%.", "The shift exceeds the gap that it corrects, so the strength of the absorption near the edge is uncertain. In a magnet one shift for all transitions is crude, and those within an ion's own shell, which colour many such crystals, are missing.", "The remaining notes are on the crystal's structure and ground state.", "The magnetic order is undecided, since no order with opposed spins was tried.", "In r²SCAN, a gap as narrow as this crystal's is often half the real one, or less."]}, "run_times": {"this_property": ["HSE06 single point with band energies, 5 runs (54 atoms, 16 k-points, spin-polarised): from 3.1 min (bands at 4 k-points) to 10 min (bands at 19 k-points) on 32 vCPUs (AMD EPYC), summing to 29 min.", "PBEsol+U single point, 2 runs (54 atoms, 4 k-points, spin-polarised): 16 to 26 s each on 4 vCPUs (AMD EPYC).", "PBEsol+U search for the lowest filling of the orbitals (54 atoms, 4 k-points, spin-polarised, light settings): 2.8 min on 16 vCPUs (AMD EPYC).", "r²SCAN single point with independent-particle optics (54 atoms, 4×4×4 k-mesh, 392 bands, k·p interpolation between the k-points, spin-polarised): 2.4 min on 16 vCPUs (AMD EPYC).", "r²SCAN single point with independent-particle optics (54 atoms, 4×4×4 k-mesh, 1 k-point for the optics, 101 empty bands, spin-polarised): 2.9 min on 16 vCPUs (AMD EPYC).", "Together these used 18 vCPU-hours."]}}